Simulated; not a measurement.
{"fragment": "Rh(CO)4", "formula": "RhC4O4", "covered_by": "O*, 4 in the cell, or 4.0 a nm²", "face": "Rh(111)", "about": "Part of a network of reactions for the thermal atomic layer deposition of Rh on itself. The slab was cut from the crystal at rev-vdW-DF2's lattice (a = 3.811 Å), and is 6.6 Å thick, with its lowest 50% of atoms held. In rev-vdW-DF2's tests of this slab with Cl, CO and an adatom, a finer k-mesh than the energies' moved an energy of adsorption by up to 0.01 eV (0.6%), a wider cell (where the site was the same) by 0.04 eV (2.1%), and more held layers by 0.06 eV (3.0%), where the percentages are of those energies' mean size. The clean slab has no moment in rev-vdW-DF2, but r²SCAN+rVV10 has a magnetic state that is 3 meV an atom lower, which isn't used.", "method": "Plane-wave PAW DFT in our DFT code. rev-vdW-DF2 made the structures and vibrations, from starts that learned potentials proposed, and r²SCAN+rVV10, optB88-vdW and RPBE are single points on those structures. optB88-vdW is close kin to rev-vdW-DF2, so their agreement shows little. RPBE has no dispersion, so it binds large fragments too weakly, to the slab and to each other. A star marks what is adsorbed. Energies are electronic, with no zero-point energy unless they say so. PET-MAD ran with D3 dispersion. The slab is Rh64, with its lowest 32 atoms held, in a cell of 1.01 nm² by 25 Å, with a dipole correction. Its k-mesh is 2×2 shifted for structures and 3×3 shifted for energies, which are extrapolated from a Gaussian smearing of 0.2 eV. Each energy had a search for lower electronic states. rev-vdW-DF2's also tested for a magnet, and the other methods have spin only where it found one. In a bond or a structure the slab's atoms are marked (s) and the layer's (l), and z is from the slab's highest atom under the layer alone. Atoms count as bonded within 1.22 times the sum of their covalent radii plus 0.1 Å, and hollows of different stacking aren't told apart. Wavenumbers are with the slab held still, so by the reduced mass the stretch of a bond to one of its atoms is too low, by up to about half where that atom is much the lighter. The layer is held still too, so the stretch of a heavy atom's bond to one of its light atoms can be several times too low. The layer's copies are spectators, and whatever the equation names is added to them. Every structure has that same count, which stay whole on the slab but are arranged anew, and its energy is taken against the layer alone, as its own search arranged it, which needn't be the lowest way. What is added can squeeze the spectators into the rest of a small cell, which can cost more than on a wide face at this coverage. Only a metal atom that is added, bare or in a complex, may bond to spectators, and not if one of its ligands is their like. Any other bond to one counts as another species, and so as another step. Whether such a layer would form, or last at a process's temperature, isn't tested here.", "the_layer_alone_in_rev-vdW-DF2": {"copies_by_their_bonds": {"O to 3 Rh": 4}}, "known_errors": ["Against 9 binding energies of H, O and small molecules on Ru, Rh and Ir, derived from measurements, the mean absolute error was 0.33 eV (29% of the mean size) in rev-vdW-DF2, 0.49 (43%) in r²SCAN+rVV10, 0.33 (29%) in optB88-vdW and 0.29 (25%) in RPBE. In rev-vdW-DF2, all of them were too strong. RPBE's error is mostly that of NH₃ and two alkanes, which it binds too weakly or not at all. In rev-vdW-DF2, 7 differences between them of over 0.2 eV (0.61 on average) were 25% off, and 100% had the right sign. So rev-vdW-DF2 missed our pass mark (0.2 eV and 25%, with differences under 50% off and 85% right in sign). Trends between faces are barely tested. No measured case had a halogen, a precursor or a large ligand, or was on Mo or a compound.", "In all 26 whole reactions that were checked against tabulated enthalpies (of metal halides, carbonyls and RuO₄), all four methods put the way from the gaseous precursor to the film too far uphill, by a mean 1.6 to 1.9 eV a molecule (47% to 57% of the mean size). Their spread doesn't show this error, and how it's shared among the steps is unknown.", "That check is of clean faces. Among spectators only two values were checked, water's binding among O on Ru and CO's barrier to burning among O on Rh (with 0.44 of a layer, against the measured 0.5), and the mean absolute error was 0.18 eV (20% of the mean size) in rev-vdW-DF2, 0.33 (37%) in r²SCAN+rVV10, 0.18 (21%) in optB88-vdW and 0.27 (30%) in RPBE. These are too few for a pass.", "A lower arrangement may exist. A fragment that is no step's reactant has seldom had such a start.", "Of 161 random states and tops on covered faces, a search twice as long from another seed found one lower by over 0.1 eV for 29 (18%), by 1.12 eV at most, and only a higher one for 25. It found one for 1 of the 2 that had none.", "In 14 random cases with no spin in the narrower cells, VASP's r²SCAN+rVV10 gave the saddles' heights over their two ends within 0.008 eV of this program's on average (1.0% of their mean size), and 0.04 eV at worst."], "search": "The learned potential PET-MAD relaxed 56 starts, and then 32 changes to the lowest. Some were set aside, as it broke up (14 starts). Another learned potential relaxed the lowest again. DFT relaxed 3 of the proposed structures.", "reaction": "Rh(solid) + 4 CH4(g) + 4 H2O(g) → Rh(CO)4* + 12 H2(g)", "its_energy_eV": {"covered": {"rev-vdW-DF2": 5.19, "r²SCAN+rVV10": 5.75, "optB88-vdW": 4.9, "RPBE": 6.95, "range": "2.05 eV, 36% of their mean size (0.85 eV without RPBE)", "signs": "agree"}, "clean": {"r²SCAN+rVV10": 5.14, "optB88-vdW": 4.33, "RPBE": 6.23}}, "rise_from_the_clean_face_eV": {"r²SCAN+rVV10": 0.61, "RPBE": 0.72, "signs": "agree"}, "in_rev-vdW-DF2": {"bonded": "Rh to 3 Rh; C to 3 Rh; C to 1 Rh (×2)", "bonded_on_the_clean_face": "Rh to 3 Rh; C to 3 Rh; C to 1 Rh (×2)", "bonds_to_the_slab_Å": {"Rh1–Rh(s)": [2.68, 2.81, 2.9], "C2–Rh(s)": [2.01, 2.06, 2.06], "C6–Rh(s)": [1.99], "C8–Rh(s)": [2.02]}, "own_bonds_Å": {"Rh1–O3": 2.31, "C2–O3": 1.22, "Rh1–C4": 1.91, "C4–O5": 1.15, "Rh1–C6": 2.04, "C6–O7": 1.17, "Rh1–C8": 1.97, "C8–O9": 1.18}, "bader_charge_e": -0.34, "bader_charges_e": {"Rh1": 0.53, "C2": 0.62, "O3": -1.06, "C4": 1.03, "O5": -1.07, "C6": 0.88, "O7": -1.06, "C8": 0.85, "O9": -1.07}, "work_function_eV": {"the_layer_alone": 5.92, "with_it": 6.12}, "wavenumbers_cm-1": "44 54 56 71 84 102 134 174 227 236 240 344 348 363 377 389 393 406 416 429 453 468 555 1535 1802 1836 2053", "to_the_nearest_spectators_Å": ["O7–O(l) 2.94", "C8–O(l) 3.14", "O9–O(l) 3.59"], "structure_Å": "Rh1 0.00 0.00 2.33; C2 0.99 -2.28 1.28; O3 0.88 -2.13 2.49; C4 0.02 0.18 4.23; O5 0.02 0.33 5.37; C6 -1.95 -0.53 2.09; O7 -2.79 -0.64 2.91; C8 -0.33 1.93 2.07; O9 -0.45 2.89 2.74; Rh(s) -1.74 -0.68 0.11; Rh(s) 0.95 -0.73 -0.07; Rh(s) -0.33 1.63 0.07; Rh(s) -0.36 -3.09 -0.04; Rh(s) 2.33 -3.04 -0.01; O(l) -4.57 -2.23 1.19; O(l) -3.10 3.16 1.23; O(l) 2.32 4.59 1.23"}, "notes_on_the_results": {"doubts": ["Rh(CO)4* has a ligand that touches its Rh only by another atom than the usual C, which is 2.69 Å away.", "Rh(CO)4* on the clean face has a ligand that touches its Rh only by another atom than the usual C, which is 2.77 Å away."]}, "run_times": ["a search for a fragment's layers with the learned potential PET-MAD (84 atoms): 712 s on 16 vCPUs (AMD EPYC).", "anneals by molecular dynamics, and relaxations with a learned potential, and not DFT (68 atoms): 103 s on one shared H100.", "relaxations with a learned potential, and not DFT, 2 runs (68 to 77 atoms): 1 s each on one shared H100.", "rev-vdW-DF2 relaxation of a slab in our DFT code, 8 runs (68 to 77 atoms): 27 to 329 s each on 16 vCPUs (AMD EPYC).", "rev-vdW-DF2 single point on a slab in our DFT code, with a search for lower electronic states, 4 runs (68 to 77 atoms): 29 to 533 s each on 16 vCPUs (AMD EPYC).", "a search for a fragment's poses with the learned potential PET-MAD (73 atoms): 843 s on 16 vCPUs (AMD EPYC).", "a search for a fragment's poses among spectators with the learned potential PET-MAD (77 atoms): 341 s on 16 vCPUs (AMD EPYC).", "r²SCAN+rVV10 single point on a slab in our DFT code, with a search for lower electronic states, 2 runs (68 to 77 atoms): 210 to 215 s each on 16 vCPUs (AMD EPYC).", "optB88-vdW single point on a slab in our DFT code, with a search for lower electronic states, 2 runs (68 to 77 atoms): 63 to 75 s each on 16 vCPUs (AMD EPYC).", "RPBE single point on a slab in our DFT code, with a search for lower electronic states, 2 runs (68 to 77 atoms): 45 to 66 s each on 16 vCPUs (AMD EPYC).", "rev-vdW-DF2 force constants of an adsorbate by finite differences in our DFT code, 2 runs (77 atoms): 600 to 605 s each on 16 vCPUs (AMD EPYC)."]}